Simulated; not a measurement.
{"formula": "GaAl4Sb5", "space_group": "Imm2", "property": "effective masses", "method": {"name": "r²SCAN+rVV10 without spin–orbit coupling or phonons, as the bare bands' conductivity masses, averaged over each edge's carriers at 300 K", "program": "The DFT code and BoltzTraP2 26.3.1", "known_error": "In our tests against HSE06 with spin–orbit coupling, r²SCAN's mean masses were 8% off for the electrons of 12 semiconductors and 13% off for the holes of nine, which were mostly too light."}, "notes": ["A carrier's mass is the harmonic mean over directions.", "The distance to the next band is the least at one k-point, among the states within 0.1 eV of the edge.", "Spin–orbit coupling on its heavy atoms can change the masses markedly.", "Coordinates of k are in the reciprocal axes of the conventional cell.", "The remaining notes are on the crystal's structure and ground state.", "The gap in r²SCAN+rVV10 is typically 20 to 30% too narrow, by our tests.", "With spin–orbit coupling a gap in r²SCAN+rVV10 is usually too narrow, so it needn't be nearer the real one than the gap without."], "structure": {"cell": {"a": 4.352, "b": 21.729, "c": 6.143}, "sites": [["Ga", "2a", 0, 0, 0], ["Al", "4d", 0, 0.1996, 0.0008], ["Al", "4d", 0, 0.4004, 0.0003], ["Sb", "2b", 0, 0.5, 0.7474], ["Sb", "4d", 0, 0.0994, 0.7504], ["Sb", "4d", 0, 0.3, 0.7509]], "relaxed_in": "r²SCAN+rVV10", "starting_structure": "a calculated one from the Materials Project"}, "values": {"electron_mass_mₑ": 0.25, "electron_masses_by_direction_mₑ": {"along a": 0.18, "along c": 0.25, "along b": 0.43}, "electron_density_of_states_mass_mₑ": 0.57, "effective_density_of_conduction_states_at_300_K_per_cm3": 1.1e+19, "conduction_bottom_at": "near k = (0, 0, 0.4)", "distance_to_the_next_conduction_band_eV": 0.13, "hole_mass_mₑ": 0.36, "hole_masses_by_direction_mₑ": {"along b": 0.32, "along c": 0.37, "along a": 0.41}, "hole_density_of_states_mass_mₑ": 1.1, "effective_density_of_valence_states_at_300_K_per_cm3": 2.9e+19, "valence_top_at": "Γ", "distance_to_the_next_valence_band_eV": 0.0}, "ground_state": {"method": "r²SCAN+rVV10", "program": "dft", "energy_above_hull_meV_per_atom": 2, "magnetic_order": "none"}, "run_times": {"this_property": ["r²SCAN+rVV10 single point with band energies, 6 runs (10 atoms, 36 k-points): from 9 s (bands at 48 k-points) to 26 s (bands at 320 k-points) on 16 vCPUs (AMD EPYC), summing to 2.1 min.", "r²SCAN+rVV10 single point with band energies (10 atoms, 36 k-points, bands at 1 k-point): 36 s on 4 vCPUs (Intel Xeon).", "BoltzTraP2, band interpolation and Boltzmann transport (10 atoms, 7 bands, 764 irreducible k-points): 33 s on 4 vCPUs (Intel Xeon).", "Together these used 39 vCPU-minutes."]}}